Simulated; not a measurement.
{"formula": "La2Rh4CuSb3", "space_group": "P-4m2", "property": "relaxed structure and formation energy", "method": {"name": "r²SCAN", "program": "dft", "known_error": "On compounds other than oxides and halides in our tests, it missed measured formation enthalpies by 0.06 eV per atom and volumes by 1.6% on average. Its competing phases and elements may have used any of our builds. Put on one zero, their energies agreed within 0.13 meV per atom in nine of ten, but about one magnetic run in fifty ended in another state."}, "notes": ["A learned potential took the relaxation's first steps, and DFT finished it. No distortion of lower symmetry was looked for, except any that an order of spins or orbitals brings, so the crystal may be unstable against one.", "The values with spin–orbit coupling rest on a further run, with no atom moved. All the others leave it out.", "The hull is built from a list of measured and predicted phases of these elements, in the same method. Most of those were relaxed by a learned potential and then loosely by DFT, which in a few left the potential's cell as it was.", "In our tests the cohesive energies of 22 transition metals missed by 0.4 eV per atom on average, and a compound carries its elements' errors in proportion.", "The states at the Fermi level are averaged over about 0.1 eV.", "A label such as Rh1 counts that element's sites, in the structure's order.", "The formation energy is relative to double hcp La, fcc Rh, fcc Cu and rhombohedral Sb.", "Our list of phases has no other structure of this formula, so none was compared."], "values": {"formation_energy_eV_per_atom": -0.845, "energy_above_hull_meV_per_atom": 0, "cohesive_energy_eV_per_atom": 4.96, "band_gap_eV": 0.0, "states_at_fermi_level_per_eV_per_atom": 0.45, "unenhanced_sommerfeld_coefficient_mJ_per_K2_per_mol_of_atoms": 1.05, "density_g_per_cm3": 8.98, "volume_Å3_per_atom": 20.69, "magnetic_order": "none", "formation_energy_with_spin_orbit_eV_per_atom": -0.841, "band_gap_with_spin_orbit_eV": 0.0, "states_at_fermi_level_with_spin_orbit_per_eV_per_atom": 0.45, "dimensions_of_bonding": 3, "is_polar": false, "nearest_neighbours_Å": {"Rh–Sb": 2.56, "Rh–Cu": 2.58, "La–Rh": 3.32}, "neighbours": {"La": "8 Rh (4 at 3.32 and 4 at 3.58 Å), 2 Cu at 3.36 Å and 6 Sb (2 at 3.36 and 4 at 3.39 Å)", "Rh1 and Rh2": "4 Sb at 2.63 Å, 4 Rh at 3.10 Å and 4 La at 3.58 Å", "Rh3": "3 Sb (1 at 2.56 and 2 at 2.58 Å), 2 Cu at 2.58 Å and 4 La at 3.32 Å", "Cu": "4 Rh at 2.58 Å, 4 Sb at 3.10 Å and 4 La at 3.36 Å [distorted cuboctahedron]", "Sb1": "4 Rh at 2.58 Å, 4 Cu at 3.10 Å and 4 La at 3.36 Å [distorted cuboctahedron]", "Sb2": "5 Rh (1 at 2.56 and 4 at 2.63 Å) and 4 La at 3.39 Å"}, "lowest_mixture_of_other_formulas": [{"formula": "LaRh3Sb2", "space_group": "C2/m", "share_of_atoms": 0.6, "formation_energy_eV_per_atom": -0.821, "structure_is_from": "Alexandria"}, {"formula": "LaRhSb", "space_group": "Pnma", "share_of_atoms": 0.3, "formation_energy_eV_per_atom": -1.1, "structure_is_from": "the Materials Project"}, {"formula": "Cu", "share_of_atoms": 0.1}], "energy_above_that_mixture_meV_per_atom": -22}, "structure": {"cell": {"a": 4.389, "c": 10.738}, "sites": [["La", "2g", 0, 0.5, 0.2629], ["Rh", "1a", 0, 0, 0], ["Rh", "1b", 0.5, 0.5, 0], ["Rh", "2g", 0, 0.5, 0.6263], ["Cu", "1c", 0.5, 0.5, 0.5], ["Sb", "1d", 0, 0, 0.5], ["Sb", "2g", 0, 0.5, 0.8643]], "relaxed_in": "r²SCAN", "before_relaxation": {"source": "a calculated one from the Alexandria database", "space_group": "P-4m2", "cell": {"a": 4.4, "c": 10.878}, "sites": [["La", "2g", 0, 0.5, 0.2641], ["Rh", "1a", 0, 0, 0], ["Rh", "1b", 0.5, 0.5, 0], ["Rh", "2g", 0, 0.5, 0.6287], ["Cu", "1c", 0.5, 0.5, 0.5], ["Sb", "1d", 0, 0, 0.5], ["Sb", "2g", 0, 0.5, 0.8645]]}}, "notes_on_the_results": {"notes": ["The relaxed crystal is itself among the listed phases, one from Alexandria.", "No lower state came from starting with parallel or opposed spins."]}, "run_times": {"relaxation_and_ground_state": ["The learned potential PET-MAD, first guess at the structure, which DFT may not use (10 atoms): 15 s on 4 vCPUs (AMD EPYC).", "r²SCAN single point, 9 runs (10 atoms): from 15 s (192 k-points, light settings) to 31 s (192 k-points, spin-polarised, light settings) on 4 vCPUs (AMD EPYC), summing to 3.5 min.", "r²SCAN single point, 3 runs (20 atoms, spin-polarised, light settings): from 27 s (98 k-points) to 49 s (128 k-points) on 16 vCPUs (AMD EPYC), summing to 1.8 min.", "r²SCAN relaxation (10 atoms, 196 k-points, 6 steps): 16 s on 16 vCPUs (AMD EPYC).", "r²SCAN single point with band energies (10 atoms, 256 k-points, bands at 121 k-points): 17 s on 16 vCPUs (AMD EPYC).", "r²SCAN single point with density of states (10 atoms, 147 k-points, 1,176-point k-mesh for the density of states): 14 s on 16 vCPUs (AMD EPYC).", "r²SCAN+SOC single point with density of states (10 atoms, 147 k-points, 1,176-point k-mesh for the density of states): 49 s on 16 vCPUs (AMD EPYC).", "Together these used 70 vCPU-minutes."]}}